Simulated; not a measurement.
{"formula": "Zn11In3", "space_group": "Immm", "property": "optical response and colour of a metal", "method": {"name": "r²SCAN", "program": "dft", "known_error": "In our tests on 21 metals, its reflectance near 633 nm missed the measured one by 4 percentage points in the median, but by 19 to 28 in copper, TiN and AuAl₂, and in an earlier test by 38 in VN."}, "notes": ["The spectrum is that of independent particles, without local fields or spin–orbit coupling. The free electrons' damping isn't calculated, but taken as 0.1 eV. The transitions between bands are smeared by 0.1 eV, and their lifetimes, which would smooth peaks and dips, are left out.", "A reflectance is a flat surface's at normal incidence, and the colour is that of its mirror reflection in daylight. They and ε are means over polarisations. The film is free-standing and has that mean ε, and the sunlight is AM1.5G. The sphere is far smaller than the wavelength, and a value for a range is a mean over photon energy.", "The lowest plasmon is taken as the first energy at which ε₁ rises through zero with an ε₂ under 2, or under 5 if that zero is sharp. The strongest peak of energy loss can lie far higher. Over 8 eV ε₁ often grazes zero, so the plasmon can be many eV wide, and another zero could have counted. Its energy hasn't been tested against measurement."], "values": {"unscreened_plasma_energy_of_free_electrons_eV": 8.7, "least_unscreened_plasma_energy_over_polarisations_eV": 8.31, "polarisation_of_plasmon_and_onset": "none, as they are those of the mean ε", "lowest_plasmon_eV": 11.66, "interband_onset_eV": null, "reflectance_percent": {"450 nm": 88, "550 nm": 87, "633 nm": 89, "650 nm": 89}, "permittivity_at_633_nm": {"ε1": -38, "ε2": 15}, "interband_ε2": {"0.5 eV": 214, "0.75 eV": 115, "1 eV": 69, "1.25 eV": 38, "1.5 eV": 25, "2 eV": 14, "3 eV": 5.6, "5 eV": 1.1}, "plasmonic_quality_−ε1/ε2_at_633_nm": 2.6, "colour_CIELAB": {"L*": 95, "a*": 0, "b*": -1, "C*": 1}, "sunlight_absorbed_by_an_opaque_piece_percent": 10, "daylight_through_a_10_nm_film_percent": 14, "width_of_hyperbolic_range_eV": 0.0, "absorption_of_a_small_sphere_in_water_um2_per_um3": {"400 to 700 nm": 4.1, "700 to 1350 nm": 0.75}, "mean_interband_ε2_from_800_to_2500_nm": 82}, "structure": {"cell": {"a": 4.099, "b": 9.922, "c": 11.959}, "sites": [["Zn", "2a", 0, 0, 0], ["Zn", "4h", 0, 0.3196, 0.5], ["Zn", "8l", 0, 0.1286, 0.3458], ["Zn", "8l", 0, 0.2171, 0.1351], ["In", "2d", 0.5, 0, 0.5], ["In", "4j", 0.5, 0, 0.2024]], "relaxed_in": "r²SCAN", "starting_structure": "a calculated one from the Alexandria database"}, "ground_state": {"method": "r²SCAN", "program": "dft", "energy_above_hull_meV_per_atom": 96, "magnetic_order": "none"}, "notes_on_the_results": {"notes": ["The free electrons' plasma energy is 8.70 eV (9.0 along a, 8.3 along b and 8.8 along c). With the transitions between bands, the lowest plasmon lies at 11.66 eV, where the mean ε₁ rises through zero and ε₂, with the free electrons' part, is 0.53.", "The mean ε₂ of the transitions between bands is already over 1 at 0.3 eV, the lowest energy that is looked at, so no onset is given. A clear window, in which it stays under 1 just above the plasmon, is looked for only where the plasmon lies under 5 eV.", "At 633 nm, depending on the polarisation, it reflects 84% along a, 91% along b and 92% along c, a contrast of 8 points.", "The absorption of a small sphere of it in water has no strong, clear peak between 0.5 and 5 eV, but rises to 74 μm² per μm³ by 5 eV. The sphere's plasmon needs ε₁ near −3.5 and a small ε₂."]}, "run_times": {"this_property": ["r²SCAN single point with independent-particle optics (14 atoms, 288 k-points, 144-point k-mesh for the optics, 161 bands, k·p interpolation between the k-points): 6.8 min on 4 vCPUs (Intel Xeon)."]}}